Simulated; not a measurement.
{"subject": "a clean grain boundary", "material": "Ir (fcc)", "boundary": "Σ3 (7 7 -11)/(-5 -5 13)[1-10] asymmetric tilt boundary", "method": "Plane-wave PAW DFT in our DFT code, at 0 K, without vibrations or spin–orbit coupling. The cell is a periodic bicrystal of 125 atoms, with two equivalent boundaries about 17 Å apart. r²SCAN relaxed its atoms (to 0.01 eV/Å, from a shaken start in place of the program's test for saddles) and its third vector, with the other two held at r²SCAN's bulk lattice. The boundary's energy is the bicrystal's excess over the perfect crystal, on the same k-points in the plane. The work of separation is the energy to part one boundary into two faces in the same repeat, so it has no plastic work and no larger reconstruction. The faces are as the cut leaves them, and may keep part of the boundary. r²SCAN relaxed the faces on a coarser mesh, and their energy is on the bicrystal's. The values in PBEsol and RPBE are single points on r²SCAN's structures, scaled evenly to each method's own bulk volume. The bicrystal's mesh has 64 k-points, a Gaussian smearing of 0.15 eV is extrapolated to none, and the smooth cutoff's middle is 570 eV in r²SCAN, 450 eV in PBEsol and 450 eV in RPBE. The search for lower electronic states was on for these energies.", "search": "Potentials only proposed the structures. 1,158 trials, many with annealing, varied the grains' slide and the boundary's number of atoms, in repeats of up to 2 coincidence cells. Most ran on the learned potential NEP89, and the learned potential PET-MAD ranked the best. The first two searches, which were independent, ended on the same energy. r²SCAN relaxed 4 candidates, and this is the lowest that ended soundly, or the simplest within 0.003 J/m² plus 0.7% of it. The cut is the weakest that the potential found among 79 flat and wavy ones, with the two weakest compared in r²SCAN.", "lab_check": "This sort missed its lab check, of clean boundaries in metals. The median of three of our higher-energy boundaries stood for a polycrystal. The energies were measured hot, and ours are at 0 K. Works of separation are unchecked.", "our_tests": "These are of samples from all our crystals. Of 62 boundaries searched again, about three times as long and from other seeds, 4 fell by 3 to 5% in energy and no other by over 1%. In 30, grains 1.7 times as thick changed the energy by 1.3% on average (at most 6.5%), and the excess volume by 0.03 Å (10% of its mean). Relaxing 13 again, with no symmetry and the program's own tolerances and test for saddles, left 12 within 0.5%, while one grain of the other transformed. On six, VASP's r²SCAN was within 3% of our DFT code's in the work of separation, and in the energy within 4%, or 0.003 J/m² for a twin of 0.02.", "geometry": {"disorientation_deg": 60.0, "lower_grain's_directions": {"x": "[1-10]", "y": "[-11 -11 -14]"}, "r²SCAN_lattice_constants_A": [3.845, 3.845, 3.845], "in_series": ["the misorientation of the (111) twin, on other planes through [1-10], at 83.3° (the plane's inclination to (111))"]}, "boundary_energy_J_m2": {"r²SCAN": 1.283, "PBEsol": 1.406, "RPBE": 1.178}, "work_of_separation_J_m2": {"r²SCAN": 4.73, "PBEsol": 5.0, "RPBE": 3.84}, "agreement": "The methods agree on the sign of the boundary's energy, and span 18% of r²SCAN's value. The methods agree on the sign of the work of separation, and span 25% of r²SCAN's value.", "r²SCAN_plain_faces": {"about": "r²SCAN relaxed the perfect crystal's slab, 14 Å thick or more and in its smallest repeat, at the flat cut on this plane that the potential found weakest. Where the grains' planes differ, it's the mean of their two slabs. The work to those faces is the work of that cleaving less the boundary's energy.", "work_of_cleaving_the_perfect_crystal_J_m2": 5.97, "work_of_separation_to_those_faces_J_m2": 4.69}, "r²SCAN_form": {"about": "A bond joins atoms within 3.28 Å. An atom is disturbed if its nearest shells, of twelve or more atoms, lie, as a root mean square, over a tenth of the shortest bond from their places in either grain. A hole's radius is the distance from its middle to the nearest nucleus. Counts are for one boundary.", "excess_volume_A3_per_A2": 0.3, "repeat_in_coincidence_cells": 1, "repeat's_area_A2": 54.7, "the_boundary's_plane_is": "no mirror or glide plane", "disturbed_atoms_per_nm2": 36.6, "net_bonds_missing_per_nm2": 25.6, "bonds_cut_in_separation_per_nm2": 32.9, "shortest_distances_A": {"bicrystal": {"Ir–Ir": 2.6}, "bulk": {"Ir–Ir": 2.72}}, "roomiest_hole's_radius_A": {"bicrystal": 2.09, "bulk": 1.92}}, "r²SCAN_sites": {"about": "The 12 most disturbed of the boundary's unlike sites, and then the bulk's.", "columns": ["element", "height_over_the_boundary_A", "in_each_repeat", "bonds", "shortest_bond_A", "mean_bond_A", "voronoi_volume_A3", "bader_charge_e"], "rows": [["Ir", -0.47, 1, 9, 2.61, 2.68, 15.7, -0.01], ["Ir", 1.02, 1, 10, 2.6, 2.68, 14.9, 0.0], ["Ir", 0.4, 1, 9, 2.65, 2.74, 16.6, 0.01], ["Ir", -0.42, 1, 10, 2.63, 2.68, 15.1, 0.02], ["Ir", -1.2, 1, 10, 2.64, 2.68, 15.1, 0.01], ["Ir", 0.25, 1, 10, 2.6, 2.68, 15.1, 0.01], ["Ir", 0.49, 1, 11, 2.64, 2.7, 14.6, 0.0], ["Ir", 1.3, 1, 11, 2.63, 2.69, 14.4, -0.01], ["Ir", 1.98, 1, 11, 2.67, 2.71, 14.9, 0.03], ["Ir", -1.0, 1, 11, 2.6, 2.68, 14.3, -0.02], ["Ir", -1.79, 1, 11, 2.6, 2.68, 14.2, -0.02], ["Ir", -2.57, 1, 11, 2.61, 2.68, 14.1, -0.05], ["Ir", "bulk", null, 12, 2.72, 2.72, 14.2, 0.0]]}, "r²SCAN_other_forms": [{"repeat_in_coincidence_cells": 1, "boundary_energy_J_m2": 1.285, "excess_volume_A3_per_A2": 0.22}, {"repeat_in_coincidence_cells": 1, "boundary_energy_J_m2": 1.31, "excess_volume_A3_per_A2": 0.25}], "r²SCAN_structure": {"about": "The relaxed bicrystal, in Cartesian Å. One boundary lies at z = 16.54, and the other at about 0.", "cell": [[2.719, 0.0, 0.0], [-1.359, 20.117, 0.0], [1.359, -2.635, 33.07]], "atoms": ["Ir -0.68 15.91 0.61", "Ir 2.04 5.66 0.66", "Ir 0.68 18.16 1.18", "Ir 2.04 9.26 1.39", "Ir 0.68 0.40 1.47", "Ir 0.68 11.51 1.97", "Ir 2.04 2.65 2.06", "Ir -0.68 13.83 2.32", "Ir 0.68 4.91 2.76", "Ir 0.68 16.11 2.88", "Ir 2.04 7.20 3.10", "Ir -0.68 18.45 3.46", "Ir 0.68 9.48 3.68", "Ir 2.04 0.63 3.87", "Ir 2.04 11.81 4.26", "Ir 0.68 2.91 4.45", "Ir 0.68 14.10 4.69", "Ir 2.04 5.19 5.04", "Ir -0.68 16.41 5.24", "Ir 0.68 7.48 5.48", "Ir 0.68 18.72 5.76", "Ir 2.04 9.78 6.04", "Ir 0.68 0.88 6.25", "Ir 0.68 12.08 6.57", "Ir 2.04 3.16 6.82", "Ir -0.68 14.38 7.02", "Ir 0.68 5.46 7.36", "Ir 0.68 16.69 7.57", "Ir 2.04 7.75 7.81", "Ir -0.68 18.98 8.12", "Ir 0.68 10.06 8.36", "Ir 2.04 1.14 8.60", "Ir 2.04 12.37 8.91", "Ir 0.68 3.43 9.15", "Ir 0.68 14.66 9.36", "Ir 2.04 5.74 9.70", "Ir -0.68 16.96 9.90", "Ir 0.68 8.04 10.15", "Ir 0.68 19.24 10.47", "Ir 2.04 10.34 10.68", "Ir 0.68 1.40 10.95", "Ir 0.68 12.63 11.24", "Ir 2.04 3.70 11.48", "Ir 2.04 14.93 11.68", "Ir 0.68 6.01 12.03", "Ir 0.68 17.21 12.26", "Ir 2.04 8.31 12.46", "Ir 0.68 -0.63 12.84", "Ir 0.68 10.64 13.04", "Ir 2.04 1.67 13.26", "Ir 2.04 12.92 13.62", "Ir 0.68 4.00 13.83", "Ir 0.68 15.21 13.96", "Ir 2.04 6.29 14.40", "Ir 2.04 17.46 14.66", "Ir 0.68 8.60 14.74", "Ir 2.04 -0.40 15.25", "Ir 2.04 10.86 15.33", "Ir 0.68 1.96 15.54", "Ir 2.04 14.46 16.06", "Ir 2.04 4.21 16.11", "Ir 2.04 7.72 16.78", "Ir 0.68 17.35 16.93", "Ir 0.68 12.35 17.03", "Ir 2.04 1.04 17.55", "Ir 0.68 5.66 17.83", "Ir 2.04 10.17 17.95", "Ir 0.68 14.77 18.28", "Ir 3.40 -1.06 18.52", "Ir 2.04 3.50 18.74", "Ir 0.68 8.07 19.04", "Ir 2.04 12.60 19.34", "Ir 0.68 17.02 19.59", "Ir 0.68 1.41 19.80", "Ir 2.04 5.94 20.13", "Ir 0.68 10.47 20.31", "Ir 2.04 14.95 20.64", "Ir 2.04 -0.69 20.86", "Ir 0.68 3.81 21.09", "Ir 2.04 8.34 21.39", "Ir 0.68 12.84 21.66", "Ir 2.04 17.33 21.92", "Ir 2.04 1.71 22.16", "Ir 0.68 6.22 22.43", "Ir 2.04 10.72 22.66", "Ir 0.68 15.21 22.97", "Ir 3.40 -0.40 23.20", "Ir 2.04 4.10 23.43", "Ir 0.68 8.61 23.73", "Ir 2.04 13.10 24.01", "Ir 0.68 17.60 24.25", "Ir 3.40 1.99 24.49", "Ir 2.04 6.49 24.78", "Ir 0.68 10.99 25.01", "Ir 2.04 15.49 25.30", "Ir 2.04 -0.12 25.54", "Ir 0.68 4.38 25.78", "Ir 2.04 8.88 26.06", "Ir 0.68 13.38 26.36", "Ir 2.04 17.88 26.59", "Ir 2.04 2.27 26.81", "Ir 0.68 6.76 27.13", "Ir 2.04 11.26 27.36", "Ir 0.68 15.77 27.63", "Ir 3.40 0.16 27.87", "Ir 2.04 4.64 28.13", "Ir 0.68 9.14 28.40", "Ir 2.04 13.67 28.70", "Ir 2.04 -1.95 28.92", "Ir 3.40 2.53 29.15", "Ir 2.04 7.02 29.48", "Ir 0.68 11.54 29.66", "Ir 2.04 16.07 29.99", "Ir 2.04 0.46 30.19", "Ir 3.40 4.89 30.45", "Ir 2.04 9.41 30.75", "Ir 0.68 13.98 31.05", "Ir 3.40 -1.57 31.27", "Ir 2.04 2.72 31.51", "Ir 0.68 7.31 31.84", "Ir 2.04 11.82 31.96", "Ir 0.68 16.45 32.23", "Ir 2.04 5.13 32.76", "Ir 2.04 0.13 32.86", "Ir 0.68 9.77 33.01"]}, "run_times": ["search for the boundary's low forms, on the learned potential NEP89 (in LAMMPS) and the learned potential PET-MAD, 2 runs: 647 to 1,340 s each on 16 vCPUs (AMD EPYC).", "r²SCAN relaxation of the bulk, in our DFT code (1 atoms): 14 s on 16 vCPUs (AMD EPYC).", "r²SCAN relaxation of one form of the boundary, with single points of it and of the perfect crystal, in our DFT code, 3 runs (124 to 125 atoms): 911 to 1,479 s each on 16 vCPUs (AMD EPYC, Intel Xeon).", "r²SCAN relaxation of one form of the boundary, with single points of it and of the perfect crystal, in our DFT code (248 atoms): 2,034 s on 32 vCPUs (Intel Xeon).", "r²SCAN single points of the bicrystal and the perfect crystal, in our DFT code, in which at least one calculation stopped for want of memory, 2 runs: 1,324 to 2,100 s each on 32 vCPUs (Intel Xeon).", "r²SCAN single points of the bicrystal and the perfect crystal, in our DFT code, 2 runs (125 atoms): 3,977 to 14,488 s each on 32 vCPUs (AMD EPYC, Intel Xeon).", "search for the weakest cut, on the learned potential PET-MAD (125 atoms): 151 s on 16 vCPUs (AMD EPYC).", "r²SCAN relaxation and single point of the cleaved cell, in our DFT code, 2 runs (125 atoms): 3,236 to 4,885 s each on 32 vCPUs (AMD EPYC, Intel Xeon).", "PBEsol relaxation of the bulk, in our DFT code (1 atoms): 16 s on 16 vCPUs (AMD EPYC).", "PBEsol single points of the bicrystal and the perfect crystal, in our DFT code, in which at least one calculation stopped for want of memory: 551 s on 16 vCPUs (AMD EPYC).", "PBEsol single points of the bicrystal and the perfect crystal, in our DFT code (125 atoms): 1,335 s on 32 vCPUs (AMD EPYC).", "PBEsol single point of the cleaved cell, in our DFT code (125 atoms): 1,465 s on 32 vCPUs (Intel Xeon).", "RPBE relaxation of the bulk, in our DFT code (1 atoms): 12 s on 16 vCPUs (AMD EPYC).", "RPBE single points of the bicrystal and the perfect crystal, in our DFT code, in which at least one calculation stopped for want of memory: 869 s on 16 vCPUs (AMD EPYC).", "RPBE single points of the bicrystal and the perfect crystal, in our DFT code (125 atoms): 1,634 s on 32 vCPUs (AMD EPYC).", "RPBE single point of the cleaved cell, in our DFT code (125 atoms): 1,300 s on 32 vCPUs (AMD EPYC).", "r²SCAN single points of the bicrystal and the perfect crystal, in our DFT code (124 atoms): 322 s on one H100.", "search for the perfect crystal's weakest flat cut, on the learned potential PET-MAD (54 atoms): 43 s on 8 vCPUs (AMD EPYC).", "r²SCAN relaxation and single point of the cleaved cell, in our DFT code, 2 runs (54 atoms): 1,405 to 2,958 s each on 16 vCPUs (Intel Xeon, Intel Xeon 6975P-C)."]}